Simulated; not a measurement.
{"what": "The passage of one Br atom through monolayer h-BN with a four-atom hole (one N and its three neighbours).", "series": ["Non-metal atoms through monolayer h-BN with a four-atom hole (one N and its three neighbours) (the atom changes)", "Br atoms through openings in monolayer h-BN (the opening changes)"], "method": "Plane-wave PAW DFT in VASP 6.6.1, with Gaussian smearing of 0.01 eV, and a correction of the energy for the cell's dipole. Structures, and every value that names no other method, are from r²SCAN+rVV10 on Γ alone, at its own lattice constant. Structures, paths and vibrations are on quicker settings (450 eV, coarser grids and softer datasets), and the values under energies are single points at 500 eV. At each minimum and top the next lower total moment was tried too. So was the next higher, if the free guest and the empty sheet have that much, if moments were opposed, or if the gap for turning a spin was under 1.2 eV. Where a low-lying state had two or more unpaired electrons on separate atoms, one start with those opposed was tried as well. The values of HSE06+D3(BJ), rev-vdW-DF2, RPBE+D3(0) are single points at those structures, from r²SCAN+rVV10's lowest spin state and any of another total within 0.4 eV, and not their own minima or saddles. D3 is added by the library dftd3, with no three-body term. The periodic cell is neutral, with one guest, and the sheet free-standing, with no substrate or field. Spin is collinear, with no spin–orbit coupling. Energies are static, with no zero-point or thermal terms, except where they say so.", "search": "The learned potential PET-MAD-S 1.6 proposed the structures: it dropped the atom on up to ten spots of each face (or of one, where they're alike) and put it at 16 random places in the sheet, all within 3.1 Å of the defect's middle, and relaxed 6 ways through, of which 1 had its minima relaxed in DFT. The minima and tops given here were then relaxed in r²SCAN+rVV10, with every atom free and the cell fixed, by our own optimiser. A hop's images were roughly relaxed across it, each with a spring to its proposed place, and its saddle was then converged with no spring. A saddle's order was tested only in the guest's own vibrations. The atom was also dropped into the widest channel in r²SCAN+rVV10 itself, and straight over the potential's best landing if that lay within the sheet and no other drop had reached it. The potential disfavours an unbonded atom, so DFT also tried it in the widest straight channel, which promised no lower way. The path is the lowest over all those hops, which may be joined through copies by symmetry. Hops that looked far lower than the highest weren't climbed. No path was tried on which the atom stays behind in place of one of the sheet's, or carries one away, so a lower route may exist.", "lab_check": "This kind missed its only measured barrier: r²SCAN+rVV10 gives 4.2 eV for H through flat graphene, four times the 1.0 eV that one lab infers for it (Sun et al., arXiv:1912.09220), perhaps of another process. H's binding to graphene is within 3% of a value inferred from its lifetime on graphite, and Si's bond in graphene's vacancy within 4% of its imaged length. Six of seven observed sites or moments are right. The exception is H on h-BN, which is seen on B in a thin film, and here rests unbonded. Nothing is checked for the chalcogenides, or for a barrier at a defect.", "known_errors": "The search can miss a lower path or minimum. Two random cases that were searched again, harder and from another seed, gave the same within 1 meV, which is too few to say how often. The cell's size is still untested for atoms. The other functionals are at the main one's lattice constant, so part of their spread is strain. In graphene and h-BN, RPBE gains about 0.8 eV for each Å by which the sheet's bonds lengthen in all, which can be most of a low barrier, and rev-vdW-DF2 a third of that. ", "definitions": "A minimum counts if the guest has pulled none of the sheet's atoms from its place and lies within 3.9 Å of the defect's axis, or else only where no other was found. A landing is the lowest such one that an atom dropped from that side relaxed into, which can lie within the sheet, or any lower one on the paths at over 0.5 Å from the middle on that side, if the way from there has the same top. A barrier is the path's top over that landing, so it leaves out the energy to get away again afterwards. The binding energy is the free atom's and the empty sheet's, less that of the deepest minimum that counts, which needn't lie on the path. A height is over the sheet's middle plane, as that lies about the atom. ", "empty_sheet": {"cell": "B33N35", "lattice_constant_A": 2.498, "faces_are_alike": true, "widest_straight_channel_radius_to_the_nuclei_A": 2.3, "buckling_A": 0.0, "cell_moment_muB": 0, "gap_between_the_cells_levels_at_Γ_eV": {"r²SCAN+rVV10": 2.36, "HSE06+D3(BJ)": 3.55}, "about": "It was relaxed from the lowest form that an earlier search, in our DFT code, had found from starts near the plain cut. One whose atoms have hopped to other sites could be lower.", "largest_move_as_the_opening_relaxed_A": 0.48}, "free_atom_moment_muB": {"r²SCAN+rVV10": 1.0, "HSE06+D3(BJ)": 1.0, "rev-vdW-DF2": 1.0, "RPBE+D3(0)": 1.0}, "outcome": "In r²SCAN+rVV10 no hump of the path rises 0.02 eV over its highest minimum, so that minimum is given as its top. A trap lies on the path, out of which the atom has to climb about 0.9 eV in r²SCAN+rVV10, more than the barrier from above. In r²SCAN+rVV10 the top lies 2.3 eV under the free atom, so the barrier and any rate are only those of moving between two bound sites, and not of getting free. In r²SCAN+rVV10 the opening holds the atom 2.7 eV more tightly than the perfect sheet's face does, so getting away costs more than passing.", "energies": {"barrier_from_above_eV": {"r²SCAN+rVV10": 0.0, "HSE06+D3(BJ)": 0.0, "rev-vdW-DF2": 0.0, "RPBE+D3(0)": 0.0}, "binding_energy_eV": {"r²SCAN+rVV10": 3.25, "HSE06+D3(BJ)": 3.26, "rev-vdW-DF2": 2.23, "RPBE+D3(0)": 1.64}, "top_over_the_free_atom_eV": {"r²SCAN+rVV10": -2.33, "HSE06+D3(BJ)": -2.25, "rev-vdW-DF2": -1.19, "RPBE+D3(0)": -0.78}, "top_over_the_deepest_minimum_eV": {"r²SCAN+rVV10": 0.92, "HSE06+D3(BJ)": 1.01, "rev-vdW-DF2": 1.04, "RPBE+D3(0)": 0.86}, "deepest_minimum_over_half_a_molecule_of_Br₂_eV": {"r²SCAN+rVV10": -2.09, "HSE06+D3(BJ)": -2.11, "rev-vdW-DF2": -0.99, "RPBE+D3(0)": -0.53}, "top_over_half_a_molecule_of_Br₂_eV": {"r²SCAN+rVV10": -1.17, "HSE06+D3(BJ)": -1.1, "rev-vdW-DF2": 0.05, "RPBE+D3(0)": 0.34}, "deepest_minimum_over_an_adatom_on_the_perfect_sheet_eV": {"r²SCAN+rVV10": -2.73, "HSE06+D3(BJ)": -2.84, "rev-vdW-DF2": -1.64, "RPBE+D3(0)": -1.16}, "top_over_an_adatom_on_the_perfect_sheet_eV": {"r²SCAN+rVV10": -1.81, "HSE06+D3(BJ)": -1.82, "rev-vdW-DF2": -0.6, "RPBE+D3(0)": -0.3}}, "agreement": {"barrier_from_above": "The 4 functionals span 0.000 eV, and agree on the sign.", "binding_energy": "The 4 functionals span 1.62 eV (50% of r²SCAN+rVV10's value), and agree on the sign.", "top_over_the_free_atom": "The 4 functionals span 1.55 eV (67% of r²SCAN+rVV10's value), and agree on the sign."}, "landing_from_above": {"height_A": 1.12, "nearest_neighbours_A": {"N": [1.85]}, "moment_in_the_guest's_paw_sphere_muB": 0.18, "guest_bader_charge_e": 0.39, "largest_move_of_a_sheet_atom_A": 0.81, "sheet_bonds_opened": ["N–N from 1.76 to 2.89 Å"], "cell_moment_muB": {"r²SCAN+rVV10": 1.0, "HSE06+D3(BJ)": 1.0, "rev-vdW-DF2": 1.0, "RPBE+D3(0)": 1.0}, "largest_opposed_moments_in_the_atoms'_spheres_muB": {"r²SCAN+rVV10": [0.57, -0.57], "HSE06+D3(BJ)": [0.6, -0.59], "rev-vdW-DF2": [0.42, -0.4], "RPBE+D3(0)": [0.46, -0.45]}, "gap_between_the_cells_levels_at_Γ_eV": {"r²SCAN+rVV10": 1.06, "HSE06+D3(BJ)": 2.02}}, "deepest_minimum": {"height_A": -0.01, "nearest_neighbours_A": {"N": [1.85, 1.94]}, "moment_in_the_guest's_paw_sphere_muB": 0.01, "guest_bader_charge_e": 0.84, "largest_move_of_a_sheet_atom_A": 0.6, "sheet_bonds_opened": ["N–N from 1.76 to 2.70 Å"], "cell_moment_muB": {"r²SCAN+rVV10": 1.0, "HSE06+D3(BJ)": 1.0, "rev-vdW-DF2": 1.0, "RPBE+D3(0)": 1.0}, "largest_opposed_moments_in_the_atoms'_spheres_muB": {"r²SCAN+rVV10": [0.62, -0.51], "HSE06+D3(BJ)": [0.63, -0.55], "rev-vdW-DF2": [0.53, -0.28], "RPBE+D3(0)": [0.54, -0.34]}, "gap_between_the_cells_levels_at_Γ_eV": {"r²SCAN+rVV10": 0.84, "HSE06+D3(BJ)": 1.65}}, "top_of_the_path": {"height_A": 1.12, "nearest_neighbours_A": {"N": [1.85]}, "moment_in_the_guest's_paw_sphere_muB": 0.18, "guest_bader_charge_e": 0.39, "largest_move_of_a_sheet_atom_A": 0.81, "sheet_bonds_opened": ["N–N from 1.76 to 2.89 Å"], "cell_moment_muB": {"r²SCAN+rVV10": 1.0, "HSE06+D3(BJ)": 1.0, "rev-vdW-DF2": 1.0, "RPBE+D3(0)": 1.0}, "largest_opposed_moments_in_the_atoms'_spheres_muB": {"r²SCAN+rVV10": [0.57, -0.57], "HSE06+D3(BJ)": [0.6, -0.59], "rev-vdW-DF2": [0.42, -0.4], "RPBE+D3(0)": [0.46, -0.45]}, "gap_between_the_cells_levels_at_Γ_eV": {"r²SCAN+rVV10": 1.06, "HSE06+D3(BJ)": 2.02}, "energy_of_deforming_the_sheet_alone_eV": 0.33}, "held_in_the_widest_channel": {"about": "In r²SCAN+rVV10 on the quicker settings, with the atom held at the height at which that is narrowest, and all else roughly relaxed on a spring. It needn't be a minimum or a saddle.", "over_the_free_atom_eV": -1.28}, "path": {"about": "From above to below, in r²SCAN+rVV10 on the quicker settings. Energies count from the landing from above, and the images' include the smearing's entropy. Images are only roughly relaxed, on springs, and can lie a few per cent over a saddle. Of two humps in a hop that mirror each other only one was climbed.", "steps": [{"minimum_eV": 0.0, "height_A": 1.12, "nearest_neighbours_A": {"N": [1.85]}}, {"hop": "climbed", "top_eV": "at one of its ends", "images_height_A": [1.12, 0.77, 0.46, 0.15, -0.14, -0.46, -0.77, -1.12], "images_eV": [0.0, -0.61, -0.82, -0.88, -0.88, -0.82, -0.61, 0.0], "images_cell_moment_muB": [1.0, 1.0, 1.0, 1.0, 1.0, 1.0, 1.0, 1.0], "its_dips_relaxed": [{"minimum_eV": -0.91, "height_A": -0.01, "nearest_neighbours_A": {"N": [1.85, 1.94]}}]}, {"minimum_eV": 0.0, "height_A": -1.12, "nearest_neighbours_A": {"N": [1.85]}}], "crosses_this_far_from_the_axis_A": 0.9}, "structures": {"about": "Cartesian positions in Å, from r²SCAN+rVV10, of the guest and then of 24 of the sheet's atoms about its way.", "cell": [[14.99, 0.0, 0.0], [-7.495, 12.982, 0.0], [0.0, 0.0, 14.0]], "empty": ["B -2.51 2.80 0.00", "N -1.39 1.83 0.00", "B 1.17 -3.57 0.00", "N 2.44 -4.28 0.00", "N 0.88 -2.12 0.00", "N 2.28 0.29 0.00", "B 0.00 2.40 0.00", "N 1.39 1.83 0.00", "N 0.00 4.06 0.00", "B 3.66 -3.51 0.00", "B 2.08 -1.20 0.00", "N 3.52 -2.03 0.00", "B 3.68 0.77 0.00", "B 2.51 2.80 0.00", "N 3.78 2.18 0.00", "N -2.44 -4.28 0.00", "N -3.52 -2.03 0.00", "B -3.67 0.77 0.00", "N -2.28 0.29 0.00", "N -3.78 2.18 0.00", "B -1.17 -3.57 0.00", "N 0.00 -4.37 0.00", "B -2.08 -1.20 0.00", "N -0.88 -2.12 0.00"], "landing_from_above": ["Br 0.02 -1.05 1.20", "B -2.53 2.87 -0.05", "N -1.27 2.24 -0.16", "B 1.24 -3.59 0.37", "N 2.49 -4.31 0.20", "N 1.38 -2.17 0.64", "N 2.60 -0.04 0.00", "B 0.00 2.80 0.07", "N 1.28 2.25 0.35", "N 0.00 4.29 0.04", "B 3.75 -3.61 0.09", "B 2.54 -1.43 0.26", "N 3.77 -2.16 0.05", "B 3.77 0.75 0.03", "B 2.53 2.88 0.16", "N 3.77 2.18 0.09", "N -2.51 -4.33 -0.14", "N -3.77 -2.17 -0.28", "B -3.76 0.73 -0.03", "N -2.60 -0.07 0.09", "N -3.77 2.17 -0.02", "B -1.26 -3.60 -0.07", "N -0.01 -4.29 0.24", "B -2.49 -1.45 -0.24", "N -1.32 -2.22 -0.39"], "deepest_minimum": ["Br 0.15 -0.84 -0.02", "B -2.53 2.87 -0.11", "N -1.27 2.23 -0.27", "B 1.26 -3.62 -0.11", "N 2.51 -4.33 -0.12", "N 1.40 -2.20 -0.13", "N 2.49 -0.06 -0.02", "B -0.01 2.83 0.05", "N 1.23 2.27 0.37", "N -0.01 4.31 0.00", "B 3.78 -3.63 -0.11", "B 2.62 -1.44 -0.08", "N 3.82 -2.20 -0.09", "B 3.68 0.70 0.04", "B 2.50 2.87 0.19", "N 3.74 2.15 0.10", "N -2.49 -4.30 0.00", "N -3.76 -2.15 0.09", "B -3.77 0.75 0.10", "N -2.59 -0.01 0.30", "N -3.78 2.18 -0.02", "B -1.23 -3.58 -0.05", "N 0.00 -4.31 -0.08", "B -2.52 -1.41 0.08", "N -1.30 -2.13 -0.06"], "top_of_the_path": ["Br 0.02 -1.05 1.20", "B -2.53 2.87 -0.05", "N -1.27 2.24 -0.16", "B 1.24 -3.59 0.37", "N 2.49 -4.31 0.20", "N 1.38 -2.17 0.64", "N 2.60 -0.04 0.00", "B 0.00 2.80 0.07", "N 1.28 2.25 0.35", "N 0.00 4.29 0.04", "B 3.75 -3.61 0.09", "B 2.54 -1.43 0.26", "N 3.77 -2.16 0.05", "B 3.77 0.75 0.03", "B 2.53 2.88 0.16", "N 3.77 2.18 0.09", "N -2.51 -4.33 -0.14", "N -3.77 -2.17 -0.28", "B -3.76 0.73 -0.03", "N -2.60 -0.07 0.09", "N -3.77 2.17 -0.02", "B -1.26 -3.60 -0.07", "N -0.01 -4.29 0.24", "B -2.49 -1.45 -0.24", "N -1.32 -2.22 -0.39"]}, "run_times": ["r²SCAN+rVV10 relaxations of the perfect sheet's unit in VASP, at eight lattice constants (2 atoms): 412 s on 8 vCPUs (AMD EPYC).", "r²SCAN+rVV10 relaxation in VASP, with any trials of other spin states, 9 runs (68 to 69 atoms): 236 to 9,667 s each on 16 vCPUs (AMD EPYC, Intel Xeon).", "a search for resting places and paths, by the learned potential PET-MAD-S 1.6 (69 atoms): 245 s on 8 vCPUs (Intel Xeon).", "r²SCAN+rVV10 relaxation of one image across its path, in VASP, 24 runs (69 atoms): 1,559 to 9,138 s each on 16 vCPUs (AMD EPYC, Intel Xeon).", "r²SCAN+rVV10 search for a saddle in VASP, which didn't settle, 3 runs (69 atoms): 4,859 to 6,405 s each on 16 vCPUs (AMD EPYC, Intel Xeon).", "single points in VASP, with any trials of other spin states, by r²SCAN+rVV10, rev-vdW-DF2, RPBE+D3(0), 3 runs (68 to 69 atoms): 485 to 2,893 s each on 16 vCPUs (AMD EPYC, Intel Xeon).", "single points in VASP, with any trials of other spin states, by r²SCAN+rVV10, HSE06+D3(BJ), 3 runs (68 to 69 atoms): 262 to 2,523 s each on 32 vCPUs (AMD EPYC, Intel Xeon).", "single points in VASP, with any trials of other spin states, by r²SCAN+rVV10 (68 atoms): 2,910 s on 16 vCPUs (Intel Xeon).", "single points in VASP, with any trials of other spin states, by r²SCAN+rVV10, rev-vdW-DF2, RPBE+D3(0), 2 runs (1 to 2 atoms): 210 to 493 s each on 8 vCPUs (AMD EPYC).", "single points in VASP, with any trials of other spin states, by r²SCAN+rVV10, HSE06+D3(BJ), 2 runs (1 to 2 atoms): 146 to 341 s each on 8 vCPUs (AMD EPYC).", "single points in VASP, with any trials of other spin states, by r²SCAN+rVV10 (1 atoms): 458 s on 8 vCPUs (AMD EPYC).", "r²SCAN+rVV10 relaxation in VASP, with any trials of other spin states (2 atoms): 178 s on 8 vCPUs (AMD EPYC)."]}